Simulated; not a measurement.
{"formula": "Al2(HPO3)3", "space_group": "P6_3/m", "property": "refractive index and optical absorption", "method": {"name": "r²SCAN by independent particles, moved to HSE06's gap, without excitons, local fields, phonons or spin–orbit coupling", "program": "dft", "known_error": "In our tests on 54 crystals with direct gaps over 1.2 eV, it missed the refractive index measured below the gap by 3% on average, while Abbe numbers were about a quarter too high, and absorption near the edge was often only half the measured."}, "notes": ["The onsets share the error of HSE06's gap. In our tests on 19 crystals other than halides to which it gave over 6 eV, HSE06 missed the measured gap, mostly an edge of absorption, by 0.65 eV on average, and was usually too narrow.", "The remaining notes are on the crystal's structure and ground state.", "The gap in r²SCAN is typically 20 to 30% too narrow, by our tests."], "values": {"refractive_index_at_long_wavelengths": 1.57, "electronic_permittivity": 2.47, "refractive_index_at_589_nm": 1.58, "refractive_index_at_589_nm_by_polarisation": {"across c": 1.58, "along c": 1.6}, "birefringence_at_long_wavelengths": 0.022, "birefringence_at_589_nm": 0.022, "abbe_number": 79, "onset_of_direct_absorption_at_1_per_μm_eV": 8.56, "onset_above_band_gap_eV": 0.23, "onset_of_direct_absorption_at_10_per_μm_eV": 8.74, "direct_absorption_at_589_nm_per_μm": 0, "efficiency_of_an_ideal_solar_cell_0.5_μm_thick_by_direct_absorption_percent": 0.0}, "structure": {"cell": {"a": 7.878, "c": 7.105}, "sites": [["Al", "4f", "1/3", "2/3", 0.0555], ["H", "6h", 0.0152, 0.1764, 0.25], ["P", "6h", 0.3612, 0.0495, 0.25], ["O", "6h", 0.1367, 0.5175, 0.25], ["O", "12i", 0.1654, 0.7217, 0.571]], "relaxed_in": "r²SCAN", "starting_structure": "a measured one from the Crystallography Open Database"}, "ground_state": {"method": "r²SCAN", "program": "dft", "energy_above_hull_meV_per_atom": 0, "magnetic_order": "none"}, "notes_on_the_results": {"notes": ["Every transition is moved up by 1.07 eV, which makes the least direct gap 8.36 eV, as in HSE06. The band gap in HSE06 is 8.33 eV, and without phonons nothing is absorbed between the two.", "The transition across r²SCAN's least direct gap, at Γ, is forbidden or nearly so: its Kane energy 2|p|²/m is under 0.01 eV. The first transition at that point whose mean Kane energy is 1 eV or more lies 0.36 eV higher.", "The polarisations' onsets lie close together: their spread, from where one reaches 1 per μm to where all do, is 0.03 eV.", "Up to 15 eV, the mean ε₂, smoothed, has peaks of 1.1 at 9.2 eV, 3.1 at 10.3 eV, 2.5 at 12.3 eV and 2.8 at 13.4 eV."]}, "run_times": {"this_property": ["HSE06 single point with band energies (34 atoms, 3×3×3 k-mesh, bands at 4 k-points): 31 s on 16 vCPUs (AMD EPYC).", "r²SCAN single point with independent-particle optics, 2 runs (34 atoms, 4×4×4 k-mesh): 28 s (1 k-point for the optics, 68 empty bands) and 9.1 min (100 empty bands) on 4 vCPUs (AMD EPYC).", "Together these used 47 vCPU-minutes."]}}